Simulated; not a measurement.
{"fragment": "Ir(Me-amd)(CO)2", "formula": "IrC6H9N2O2", "covered_by": "B*, 38 in the cell, or 23.6 a nm²", "abbreviations": {"Me-amd": "N,N'-dimethylacetamidinate, C4H9N2"}, "face": "Ir(111)", "about": "Part of a network of reactions for the thermal atomic layer deposition of Ir on itself. The slab was cut from the crystal at rev-vdW-DF2's lattice (a = 3.859 Å), and is 11.1 Å thick, with its lowest 67% of atoms held. In rev-vdW-DF2's tests of this slab with Cl, CO and an adatom, a finer k-mesh than the energies' moved an energy of adsorption by up to 0.02 eV (1.0%), a wider cell (where the site was the same) by 0.05 eV (2.3%), and more held layers by 0.06 eV (2.9%), where the percentages are of those energies' mean size.", "method": "Plane-wave PAW DFT in our DFT code. rev-vdW-DF2 made the structures and vibrations, from starts that learned potentials proposed, and r²SCAN+rVV10, optB88-vdW and RPBE are single points on those structures. optB88-vdW is close kin to rev-vdW-DF2, so their agreement shows little. RPBE has no dispersion, so it binds large fragments too weakly, to the slab and to each other. A star marks what is adsorbed. Energies are electronic, with no zero-point energy unless they say so. PET-MAD ran with D3 dispersion. The slab is Ir150, with its lowest 100 atoms held, in a cell of 1.61 nm² by 32.5 Å, with a dipole correction. Its k-mesh is 2×2 shifted for structures and 3×3 shifted for energies, which are extrapolated from a Gaussian smearing of 0.2 eV. Each energy had a search for lower electronic states. rev-vdW-DF2's also tested for a magnet, and the other methods have spin only where it found one. In a bond or a structure the slab's atoms are marked (s) and the layer's (l), and z is from the slab's highest atom under the layer alone. Atoms count as bonded within 1.22 times the sum of their covalent radii plus 0.1 Å, and hollows of different stacking aren't told apart. Wavenumbers are with the slab held still, so by the reduced mass the stretch of a bond to one of its atoms is too low, by up to about half where that atom is much the lighter. The layer is held still too, so the stretch of a heavy atom's bond to one of its light atoms can be several times too low. The layer serves as the surface. Its atoms stay near their places in the lowest arrangement found in which all touch the slab, and none of the slab's moves by over about 1.8 Å. Each energy is taken against that layer alone. Whatever the equation names is added to the whole layer. Whether such a layer would form, or last at a process's temperature, isn't tested here.", "the_layer_alone_in_rev-vdW-DF2": {"copies_by_their_bonds": {"B to 3 Ir": 15, "B to 2 Ir": 12, "B to 1 Ir": 11}, "contacts_of_bonding_length_between_copies": {"B–B": 60}}, "known_errors": ["Against 9 binding energies of H, O and small molecules on Ru, Rh and Ir, derived from measurements, the mean absolute error was 0.33 eV (29% of the mean size) in rev-vdW-DF2, 0.49 (43%) in r²SCAN+rVV10, 0.33 (29%) in optB88-vdW and 0.29 (25%) in RPBE. In rev-vdW-DF2, all of them were too strong. RPBE's error is mostly that of NH₃ and two alkanes, which it binds too weakly or not at all. In rev-vdW-DF2, 7 differences between them of over 0.2 eV (0.61 on average) were 25% off, and 100% had the right sign. So rev-vdW-DF2 missed our pass mark (0.2 eV and 25%, with differences under 50% off and 85% right in sign). Trends between faces are barely tested. No measured case had a halogen, a precursor or a large ligand, or was on Mo or a compound.", "In all 26 whole reactions that were checked against tabulated enthalpies (of metal halides, carbonyls and RuO₄), all four methods put the way from the gaseous precursor to the film too far uphill, by a mean 1.6 to 1.9 eV a molecule (47% to 57% of the mean size). Their spread doesn't show this error, and how it's shared among the steps is unknown.", "That check is of clean faces. Among spectators only two values were checked, water's binding among O on Ru and CO's barrier to burning among O on Rh (with 0.44 of a layer, against the measured 0.5), and the mean absolute error was 0.18 eV (20% of the mean size) in rev-vdW-DF2, 0.33 (37%) in r²SCAN+rVV10, 0.18 (21%) in optB88-vdW and 0.27 (30%) in RPBE. These are too few for a pass.", "A lower arrangement may exist. A fragment that is no step's reactant has seldom had such a start.", "Of 161 random states and tops on covered faces, a search twice as long from another seed found one lower by over 0.1 eV for 29 (18%), by 1.12 eV at most, and only a higher one for 25. It found one for 1 of the 2 that had none.", "In 14 random cases with no spin in the narrower cells, VASP's r²SCAN+rVV10 gave the saddles' heights over their two ends within 0.008 eV of this program's on average (1.0% of their mean size), and 0.04 eV at worst."], "search": "The learned potential PET-MAD relaxed 112 starts, and then 96 changes to the lowest. The starts brought the free molecule down onto the layer, and as that could bond its centre to the surface, 72 more were docked. Another learned potential relaxed the lowest again, with more starts. DFT relaxed 4 of the proposed structures.", "reaction": "Ir(Me-amd)(CO)2(g) → Ir(Me-amd)(CO)2*", "its_energy_eV": {"covered": {"rev-vdW-DF2": -3.22, "r²SCAN+rVV10": -3.48, "optB88-vdW": -3.14, "RPBE": -1.18, "range": "2.30 eV, 83% of their mean size (0.34 eV without RPBE)", "signs": "agree"}, "clean": {"rev-vdW-DF2": -3.39, "r²SCAN+rVV10": -3.96, "optB88-vdW": -3.36, "RPBE": -1.46}}, "rise_from_the_clean_face_eV": {"rev-vdW-DF2": 0.17, "r²SCAN+rVV10": 0.47, "optB88-vdW": 0.21, "RPBE": 0.28, "range": "0.30 eV, 106% of their mean size (0.30 eV without RPBE)", "signs": "agree"}, "in_rev-vdW-DF2": {"bonded": "Ir to 3 B; C to 1 B; O to 1 B", "bonded_on_the_clean_face": "Ir to 3 Ir; C to 1 Ir (×2)", "bonds_to_the_slab_Å": {"Ir1–B(l)": [2.14, 2.15, 2.2], "C19–B(l)": [1.54], "O20–B(l)": [1.49]}, "own_bonds_Å": {"Ir1–N6": 2.15, "C2–N6": 1.44, "N6–C7": 1.33, "C7–C8": 1.49, "Ir1–N12": 2.13, "C7–N12": 1.33, "N12–C13": 1.44, "Ir1–C17": 1.93, "C17–O18": 1.15, "Ir1–C19": 2.05, "C19–O20": 1.31}, "bader_charge_e": -1.06, "bader_charges_e": {"Ir1": 0.62, "C2": 0.37, "N6": -1.11, "C7": 1.05, "C8": 0.02, "N12": -1.12, "C13": 0.38, "C17": 1.0, "O18": -1.1, "C19": -0.1, "O20": -1.25}, "work_function_eV": {"the_layer_alone": 5.33, "with_it": 4.37}, "structure_Å": "Ir1 0.00 0.00 3.28; C2 1.41 -2.41 5.05; H3 1.50 -2.75 6.09; H4 1.07 -3.27 4.44; H5 2.42 -2.14 4.69; N6 0.54 -1.28 4.93; C7 -0.62 -1.10 5.56; C8 -1.13 -1.93 6.69; H9 -1.70 -2.79 6.30; H10 -1.79 -1.35 7.35; H11 -0.30 -2.33 7.29; N12 -1.28 -0.10 4.98; C13 -2.66 0.25 5.17; H14 -3.33 -0.35 4.52; H15 -2.81 1.31 4.91; H16 -2.98 0.11 6.22; C17 0.97 1.57 3.85; O18 1.54 2.52 4.15; C19 -1.08 -1.57 2.53; O20 -2.05 -2.25 3.09; B(l) 0.28 0.43 1.19; B(l) 1.65 -0.55 1.93; B(l) -1.23 1.12 1.94; B(l) -0.97 -1.83 1.01; B(l) -2.83 -2.92 2.01"}, "doubts": ["Some of these results are doubtful; see the notes after them."], "notes_on_the_results": {"doubts": ["Ir(Me-amd)(CO)2* moves an atom of the slab or the layer by 1.58 Å, so it doesn't simply lie on the face as that was cut."]}, "run_times": ["a search for a fragment's layers with the learned potential PET-MAD (188 atoms): 7,810 s on 16 vCPUs (Intel Xeon).", "anneals by molecular dynamics, and relaxations with a learned potential, and not DFT (188 atoms): 107 s on one shared H100.", "relaxations with a learned potential, and not DFT, 2 runs (188 to 208 atoms): 2 to 60 s each on one shared H100.", "rev-vdW-DF2 relaxation of a slab in our DFT code, 9 runs (188 to 208 atoms): 295 to 1,583 s each on 16 vCPUs (AMD EPYC, Intel Xeon).", "a run of our DFT code that needed more memory, 2 runs (188 atoms): 240 to 422 s each on 16 vCPUs (AMD EPYC, Intel Xeon).", "rev-vdW-DF2 single point on a slab in our DFT code, with a search for lower electronic states, 3 runs (188 to 208 atoms): 970 to 2,193 s each on 32 vCPUs (Intel Xeon).", "a search for a fragment's poses with the learned potential PET-MAD (208 atoms): 5,824 s on 16 vCPUs (Intel Xeon).", "r²SCAN+rVV10 single point on a slab in our DFT code, with a search for lower electronic states (188 atoms): 811 s on 16 vCPUs (AMD EPYC).", "optB88-vdW single point on a slab in our DFT code, with a search for lower electronic states (188 atoms): 553 s on 16 vCPUs (Intel Xeon).", "RPBE single point on a slab in our DFT code, with a search for lower electronic states (188 atoms): 257 s on 16 vCPUs (AMD EPYC).", "rev-vdW-DF2 single point on a slab in our DFT code, with a search for lower electronic states (188 atoms): 225 s on 16 vCPUs (Intel Xeon).", "rev-vdW-DF2 force constants of an adsorbate by finite differences in our DFT code, 4 runs (208 atoms): 2,145 to 2,472 s each on 16 vCPUs (AMD EPYC).", "r²SCAN+rVV10 single point on a slab in our DFT code, with a search for lower electronic states (208 atoms): 433 s on 32 vCPUs (AMD EPYC).", "optB88-vdW single point on a slab in our DFT code, with a search for lower electronic states (208 atoms): 416 s on 32 vCPUs (Intel Xeon).", "RPBE single point on a slab in our DFT code, with a search for lower electronic states (208 atoms): 273 s on 32 vCPUs (AMD EPYC)."]}